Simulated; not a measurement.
{"formula": "Zr5FeSb2", "space_group": "I4/mcm", "property": "Mössbauer parameters", "of": {"nucleus": "121Sb"}, "method": {"name": "r²SCAN", "program": "dft", "known_error": "In our tests its isomer shifts missed 16 measured ones by 0.5 mm/s on average, and its quadrupole couplings missed 83 measured ones of various elements, three of them Sb's, by 10% in the median."}, "notes": ["The parameters are for atoms at rest. Velocities are for the γ ray of 37.13 keV. The coupling is eQVzz, for the ground level's tabulated quadrupole moment Q of −543 mb (Stone, IAEA, INDC(NDS)-0833, 2021).", "The hyperfine field rests on the calculated magnetic order, leaves out its orbital and dipolar parts, and isn't given as a value. At Sb in Pd₂MnSb it was 15% too large (Phys. Rev. C 13, OSTI 7362589).", "The isomer shift is against InSb, from the density at the nucleus by a straight line that is fitted to the measured shifts of 16 sites. In our tests that line put InSb itself at +0.47 mm/s, and not at zero. How well it ranks similar crystals hasn't been tested.", "Spin–orbit coupling is left out, which can move the gradients at and beside Sb. In our tests it moved some heavy elements' by next to nothing, and Bi's in Bi₂Se₃ by over half.", "The gradients are those of the magnetic state, whose order, uneven filling of the orbitals or slight distortion can give a site a gradient or an asymmetry that the structure's symmetry forbids.", "Where the asymmetry is near 1, the signs and Vzz's axis say little.", "The remaining notes are on the crystal's structure and ground state.", "r²SCAN puts the magnetic metals Cr, Fe and Co too low in energy beside many of their compounds, so one that has been made can seem unstable, most of all where that element is among its competing phases.", "r²SCAN can give a metal moments that are too large, or that the real one lacks, and can choose the wrong order."], "structure": {"cell": {"a": 11.107, "c": 5.522}, "sites": [["Zr", "4b", 0, 0.5, 0.25], ["Zr", "16k", 0.0747, 0.2076, 0], ["Fe", "4a", 0, 0, 0.25], ["Sb", "8h", 0.1633, 0.6633, 0]], "relaxed_in": "r²SCAN", "starting_structure": "a guess, made by putting other elements into a structure that a learned potential had relaxed, and scaling its cell"}, "values": {"sites": {"Sb": {"isomer_shift_mm_per_s": 2.12, "quadrupole_coupling_mm_per_s": -5.48, "Vzz_1e21_V_per_m2": 12.5, "asymmetry": 0.97, "Vzz_axis": "along c", "contact_hyperfine_field_T": null}}}, "ground_state": {"method": "r²SCAN", "program": "dft", "energy_above_hull_meV_per_atom": 25, "magnetic_order": "ferromagnetic"}, "notes_on_the_results": {"notes": ["At Sb the calculation gives a contact hyperfine field of −9.7 T, counted as positive along the crystal's net spin moment.", "By Löwdin's projections, Sb's valence shell holds 1.48 s and 3.78 p electrons, of which the p orbital along the axis of Vzz holds 1.24 electrons, and the two across it 1.27 each on average. These counts move charge from anions to cations, so they compare only between sites with like neighbours, and to about 0.03 electron. In our tests an imbalance of under 0.2 electron followed the gradient poorly. In a few test crystals an s electron was worth about −19 mm/s of shift, and a p electron +1."]}, "run_times": {"this_property": ["r²SCAN single point with electric field gradients, 2 runs (16 atoms, spin-polarised): 36 s (320 k-points) and 47 s (648 k-points) on 16 vCPUs (AMD EPYC).", "r²SCAN single point (16 atoms, 320 k-points, spin-polarised): 74 s on 16 vCPUs (Intel Xeon).", "Together these used 42 vCPU-minutes."]}}